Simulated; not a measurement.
{"formula": "SrZnGe", "space_group": "P-6m2", "property": "Bader charges", "method": {"name": "r²SCAN, with Bader's analysis of the density", "program": "our DFT code", "known_error": "In our tests on over 100 crystals, our DFT code's and VASP's mean charges of an element differed by 0.01 e in the median, and by about 0.3 e at most, in perchlorates, where our DFT code's match a calculation with all the electrons."}, "notes": ["A Bader charge is not an oxidation state: in a salt it's usually smaller, and in an alloy it also counts how the atoms share the space.", "Our own script averages the atoms' charges, and gives any maximum of the density on a bond between two like atoms of a non-metal or metalloid to those atoms.", "Electrons between the atoms, as in an electride, count as an atom's unless the density has a maximum there."], "caution": "The crystal's structure or ground state is in some doubt; see the notes after the results.", "structure": {"cell": {"a": 4.288, "c": 4.646}, "sites": [["Sr", "1a", 0, 0, 0], ["Zn", "1d", "1/3", "2/3", 0.5], ["Ge", "1f", "2/3", "1/3", 0.5]], "relaxed_in": "r²SCAN", "starting_structure": "a calculated one from the Materials Project"}, "values": {"mean_charges_e": {"Sr": 1.4, "Zn": -0.22, "Ge": -1.18}, "mean_basin_volumes_Å3": {"Sr": 20.4, "Zn": 22.0, "Ge": 31.5}}, "ground_state": {"method": "r²SCAN", "program": "our DFT code", "energy_above_hull_meV_per_atom": 30, "magnetic_order": "none"}, "notes_on_the_results": {"notes": ["The remaining notes are on the crystal's structure and ground state.", "The crystal lies 30 meV per atom above another structure of this formula, one built by analogy with a form of SrZnSi, in space group P6_3/mmc."]}, "run_times": {"this_property": ["Our DFT code, r²SCAN single point with Bader charges (3 atoms, 3,584 k-points): 20 s on 4 vCPUs (Intel Xeon)."]}}